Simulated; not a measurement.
{"formula": "NaMn2H2Si3BO11", "space_group": "P-1", "property": "surface energy and band edges", "of": {"face": "(0 1 0)", "termination": "O, with 2 O at 0.09 Å beneath it as cut"}, "method": {"name": "r²SCAN+U (U = 1.7 eV on Mn) on a slab, with HSE06 for the band edges that are marked so", "program": "dft", "known_error": "Magnets with a gap are untested, and on ten faces of other crystals ionisation energies were on average 0.8 eV too low in r²SCAN and 0.4 eV off in HSE06, and up to 1.7 and 1.1 too low. No slab in those tests had a U."}, "notes": ["The slab was started in the crystal's magnetic order, and no other was tried at the face.", "The band edges are the crystal's own, and leave out the face's states in the gap.", "The moments are sizes, for each element's outermost atoms, however deep those lie. Each is within a sphere whose radius is about 0.4 of its atom's shortest bond, so a change in that bond at the face changes the value by that alone.", "The cut breaks 13.5 Mn–O (2.21 to 2.34 Å) and 3.4 B–O (1.50 Å) bonds per nm², for the two new faces together.", "With a U, the d or f electrons at a face may have several states, and no other was sought.", "The slab is bare and stoichiometric. A learned potential (PET-OMat) chose its cut and starting positions, from which r²SCAN+U relaxed it, with its middle held. A reconstruction may have been missed.", "The remaining notes are on the crystal's structure and ground state.", "In our tests on oxides of divalent Mn or Ni, the gap in r²SCAN with a U was mostly too narrow, by up to 1.8 eV.", "r²SCAN+U can choose the wrong magnetic order, or give one to a crystal that really has none."], "caution": "Some of these results are doubtful; see the notes after them.", "values": {"surface_energy_J_per_m2": 0.72, "ionisation_energy_eV": 5.47, "electron_affinity_eV": 1.99, "ionisation_energy_hse06_eV": 6.14, "electron_affinity_hse06_eV": 1.6, "gap_at_face_eV": 3.18, "empty_surface_states_below_conduction_bottom_eV": 0.3, "tensile_surface_stress_averaged_over_directions_N_per_m": 1.0, "outer_atoms_move_out_from_slab_middle_A": {"O": 0.15}, "moment_within_spheres_of_topmost_atoms_μB": {"Mn": 4.01}, "their_moment_within_spheres_in_the_crystal_μB": {"Mn": 4.28}}, "structure": {"cell": {"a": 6.846, "b": 7.55, "c": 8.886, "alpha": 100.02, "beta": 103.27, "gamma": 102.75}, "sites": [["Na", "2i", 0.1186, 0.3503, 0.1853], ["Mn", "2i", 0.1314, 0.8766, 0.6113], ["Mn", "2i", 0.3764, 0.1305, 0.4036], ["H", "2i", 0.2938, 0.8643, 0.925], ["H", "2i", 0.4756, 0.212, 0.19], ["Si", "2i", 0.01, 0.7368, 0.2247], ["Si", "2i", 0.2701, 0.4733, 0.6165], ["Si", "2i", 0.455, 0.7414, 0.2134], ["B", "2i", 0.2887, 0.1311, 0.9712], ["O", "2i", 0.0793, 0.9199, 0.369], ["O", "2i", 0.0958, 0.4477, 0.7184], ["O", "2i", 0.1399, 0.2365, 0.9321], ["O", "2i", 0.1847, 0.3155, 0.4505], ["O", "2i", 0.2018, 0.9329, 0.8756], ["O", "2i", 0.2013, 0.6769, 0.1686], ["O", "2i", 0.3326, 0.1358, 0.1432], ["O", "2i", 0.3266, 0.6868, 0.6021], ["O", "2i", 0.4433, 0.0782, 0.6384], ["O", "2i", 0.4783, 0.4371, 0.7302], ["O", "2i", 0.4896, 0.2178, 0.9462]], "relaxed_in": "r²SCAN+U (U = 1.7 eV on Mn)", "starting_structure": "a calculated one from the Materials Project", "slab": {"atoms": 120, "thickness_A": 21.5, "surface_cell": {"a": 6.85, "b": 8.89, "gamma": 76.7}}}, "ground_state": {"method": "r²SCAN+U", "program": "dft", "energy_above_hull_meV_per_atom": 0, "magnetic_order": "ferromagnetic", "kind_of_order_is_decided_in_this_method": false}, "notes_on_the_results": {"notes": ["Relaxing moves H atoms by up to 1.8 Å, so the values are of a face that has rearranged, and may no longer end as it was cut.", "The remaining notes are on the crystal's structure and ground state.", "The magnetic order is undecided, since the lowest states are too close to rank with confidence.", "The gap depends on the order: in r²SCAN+U and on the same k-points, another state, with opposed spins and no net moment, has a gap that is 0.23 eV wider."]}, "run_times": {"this_property": ["The learned potential PET-OMat, first guess at the structure, which DFT may not use (40 atoms): 18 s on 4 vCPUs (Intel Xeon).", "The learned potential PET-OMat, screening and relaxations of candidate slabs, 4 runs: from 3.2 min (at most 96 atoms, 1 face) to 14 min (at most 200 atoms, 7 faces) on 16 vCPUs, summing to 30 min.", "r²SCAN+U relaxation in a fixed cell, 6 runs (spin-polarised, cell with vacuum): from 62 s (80 atoms, 6 k-points, 6 steps) to 2.6 min (80 atoms, 9 k-points, 7 steps) on 16 vCPUs, summing to 8.7 min.", "r²SCAN+U single point, 12 runs (spin-polarised): from 19 s (40 atoms, 24 k-points) to 2.6 min (120 atoms, 9 k-points, cell with vacuum) on 16 vCPUs, summing to 14 min.", "r²SCAN+U single point with band energies, 5 runs (spin-polarised): from 6 s (40 atoms, 18 k-points, bands at 1 k-point) to 5.0 min (120 atoms, 9 k-points, bands at 20 k-points, cell with vacuum) on 16 vCPUs, summing to 14 min.", "HSE06 single point, 4 runs (spin-polarised): from 63 s (40 atoms, 18 k-points) to 4.5 min (80 atoms, 4 k-points, cell with vacuum) on 16 vCPUs, summing to 11 min.", "Together these used 21 vCPU-hours.", "These runs were for 3 cuts of its faces together."]}}